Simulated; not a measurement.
{"formula": "Ca2ScSbO6", "space_group": "P2_1/c", "property": "point defect", "of": {"defect": "Li on Ca's site"}, "method": {"name": "HSE06 supercell at one k-point, with the atoms held where r²SCAN left them after a search in PBEsol, and corrected for its size", "program": "VASP 6.6.1, with our DFT code for the band gap and the permittivities, and pydefect 0.10.1 for the correction", "known_error": "Only two deep acceptors' levels were checked, which were 0.06 and 0.13 eV deeper than measured; it binds localised holes less deeply than our study in r²SCAN, by up to 2 eV in the widest gaps."}, "notes": ["Charges from +3 to −1 were calculated, in a supercell of 80 atoms whose images lie 11.0 Å apart. There, at one mean-value k-point, away from Γ, VASP relaxed 16 defect structures with PBEsol, and then, with r²SCAN, the best at each charge that the defect held. A relaxation stops, often at its first step in the second functional, once it is predicted to gain under 4 meV more in the first or 8 meV in the second, and that gain is counted. One that runs out of steps may have up to 50 meV left. The size correction (after Kumagai and Oba) uses a static permittivity of 16 to 21 by axis.", "VASP then ran HSE06 on three of the defect's structures and on the perfect cell, with the atoms held. Those are the states that were stable in r²SCAN or might become so, and the hybrid hasn't tested any other charge. The valence-band top is the perfect cell's highest level, moved by r²SCAN's step from its k-point to the true top, and the gap of 5.8 eV is HSE06's by our DFT code. These values leave out spin–orbit coupling, which hardly changes the ground state's gap.", "This Li has no valence electron left to give once the defect's charge is −1, so at +1 the further holes are on the host's atoms. Only the nearest neighbours are listed, so longer bonds may be left out.", "The remaining notes are on the crystal's structure and ground state.", "The gap in r²SCAN is typically 20 to 30% too narrow, by our tests."], "caution": "Some of these results are doubtful; see the notes after them.", "structure": {"cell": {"a": 5.49, "b": 5.643, "c": 9.582, "beta": 124.96}, "sites": [["Ca", "4e", 0.2624, 0.05, 0.7497], ["Sc", "2a", 0, 0, 0], ["Sb", "2d", 0.5, 0, 0.5], ["O", "4e", 0.1615, 0.0329, 0.2574], ["O", "4e", 0.2583, 0.6974, 0.049], ["O", "4e", 0.3582, 0.211, 0.0519]], "relaxed_in": "r²SCAN", "starting_structure": "a calculated one from the Materials Project"}, "values": {"host_band_gap_eV": 5.78, "stable_charges": [1, 0, -1], "further_charges_may_be_stable": true, "transition_levels": [{"charges": "+1/0", "above_valence_band_eV": 0.47, "below_conduction_band_eV": 5.32}, {"charges": "0/-1", "above_valence_band_eV": 0.76, "below_conduction_band_eV": 5.02}]}, "ground_state": {"method": "r²SCAN", "program": "our DFT code", "energy_above_hull_meV_per_atom": 0, "magnetic_order": "none"}, "notes_on_the_results": {"notes": ["As the Fermi level rises through the gap, the defect's charge goes from +1 to 0, then −1. (+1/0) lies 0.47 eV above the valence-band top and 5.32 eV below the conduction-band bottom. (0/−1) lies 0.76 eV above the valence-band top and 5.02 eV below the conduction-band bottom.", "Counting from the valence-band top, the study from r²SCAN's energies, in the same gap, has (0/−1) at 1.14 eV. That study's energy at a charge of 0 isn't plain r²SCAN's, whose self-interaction tends to spread a carrier. The trapped hole's energy is taken from its orbital, as calculated in the same structure without that carrier.", "At a charge of −1, it has 3 O at 2.06 Å, where Ca had 8 O at 2.34 to 2.78 Å (of which 5 O are now 3.11 to 3.34 Å away), and lies 0.7 Å off the site. At a charge of 0, with one unpaired electron and 76% of the atoms' spin on one O, it has 3 O at 2.03 to 2.06 Å, where Ca had 8 O at 2.34 to 2.78 Å (of which 5 O are now 3.14 to 3.36 Å away), and lies 0.8 Å off the site. At a charge of +1, it has 4 O at 1.98 to 2.81 Å, where Ca had 8 O at 2.34 to 2.78 Å (of which 4 O are now 2.86 to 3.24 Å away), and lies 0.6 Å off the site, and one O atom has moved 1.2 Å off its site, and two O have formed a bond of 1.54 Å.", "With self-interaction taken out, the study in r²SCAN traps a hole 1.14 eV from the valence-band top, at a charge of 0. Methods can differ by half an eV or more on such a carrier, even on one structure.", "No starting structure put a second hole into the first one's distortion, so a state with two may lie lower than any here, which would deepen its level or add one.", "In the study in r²SCAN, the last hole at a charge of +1 is bound hardly more deeply, if at all, than one that traps itself in the perfect crystal, which gains 0.64 eV with its self-interaction avoided. So it may belong or pass to the host, and that charge may not be stable. HSE06 often makes so wide a gap too narrow, by a few tenths of an eV or, in the widest, by over 2 eV, so levels may lie further from one edge or both than is given, and one just inside the true gap may be missed."]}, "run_times": {"this_property": ["Our DFT code, r²SCAN single point (20 atoms, 36 k-points): 13 s on 4 vCPUs (AMD EPYC).", "Our DFT code, HSE06 single point with band energies (20 atoms, 24 k-points, bands at 1 k-point): 56 s on 16 vCPUs (AMD EPYC).", "Our DFT code, r²SCAN single point with band energies (20 atoms, 72 k-points, bands at 4 k-points): 20 s on 4 vCPUs (AMD EPYC).", "Our DFT code, r²SCAN DFPT Γ-point phonons, permittivity and Born charges with their ground state (20 atoms, 36 k-points, further k-points of its own for the field's response): 42 s on 16 vCPUs (AMD EPYC).", "pydefect, finite-size charge corrections, 29 runs: 2 to 4 s each on 4 vCPUs, summing to 67 s.", "Its runs, timed or not, include those on the perfect crystal, and the semilocal search for the defect's structures."]}}